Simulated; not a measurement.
{"formula": "Tl3AsS4", "space_group": "Pnma", "property": "relaxed structure and ground state", "method": {"name": "revPBE+D3", "program": "dft", "in_general": "The crystal is relaxed with density functional theory in a plane-wave PAW code, using revPBE+D3, with spin. That is revPBE, a GGA functional, with the D3(BJ) correction for dispersion forces. DFT starts from a learned potential's guess (PET-MAD or PET-OMat) where that lies near the starting structure, and from the starting structure too where the guess goes far. A few collinear magnetic orders are tried wherever a moment survives, and the relaxation keeps the starting symmetry unless such an order lowers it. All this is at 0 K, for perfectly ordered crystals, without zero-point energy, spin–orbit coupling or a Hubbard U.", "caveats": ["Spin–orbit coupling, which is left out, may narrow this gap. In our tests on 202 insulators with thallium, pooled over methods from PBE and r²SCAN to hybrids and G₀W₀, it took 0.15 eV off the gap in the median, and up to 1.0."]}, "caution": "Some of these results are doubtful; see the notes after them.", "values": {"volume_Å3_per_atom": 32.81, "density_g_per_cm3": 5.16, "formation_energy_eV_per_atom": -0.372, "band_gap_eV": 1.86, "least_direct_gap_eV": 2.05, "magnetic_order": "none"}, "structure": {"cell": {"a": 9.193, "b": 11.902, "c": 9.594}, "sites": [["Tl", "4c", 0.1306, 0.25, 0.0887], ["Tl", "8d", 0.0651, 0.5469, 0.3054], ["As", "4c", 0.2332, 0.25, 0.5125], ["S", "4c", 0.1901, 0.25, 0.7392], ["S", "4c", 0.5233, 0.25, 0.0949], ["S", "8d", 0.1409, 0.5987, 0.962]], "relaxed_in": "revPBE+D3", "starting_structure": "a measured one from the Crystallography Open Database", "before_relaxation": {"space_group": "Pnma", "cell": {"a": 8.894, "b": 10.855, "c": 9.079}, "sites": [["Tl", "4c", 0.1163, 0.25, 0.1094], ["Tl", "8d", 0.0612, 0.5494, 0.3042], ["As", "4c", 0.2193, 0.25, 0.5256], ["S", "4c", 0.194, 0.25, 0.7662], ["S", "4c", 0.496, 0.25, 0.068], ["S", "8d", 0.1557, 0.5869, 0.9646]]}}, "measured": ["Measured at an unlisted temperature: a = 8.894 Å, b = 10.855 Å and c = 9.079 Å (Wilson et al., American Mineralogist 78, 1096, 1993; COD 9001566). The relaxed volume is 19.8% larger. In the measured cell, the relaxed fractional coordinates put the farthest atom 0.34 Å from its measured place."], "notes_on_the_results": {"notes": ["Relaxed Tl₃AsS₄: space group Pnma, 32 atoms in the primitive cell, 32.81 Å³ per atom, 5.16 g/cm³", "Neighbours: Tl1 has 5 S at 3.12 to 3.61 Å [2 more S at 4.33 Å]. Tl2 has 7 S at 3.36 to 3.77 Å. As has 4 S (3 at 2.19 and 1 at 2.21 Å) [AsS₄ tetrahedron]. S1 has 1 As at 2.21 Å and 5 Tl (2 at 3.36 and 3 at 3.40 Å). S2 has 1 As at 2.19 Å and 6 Tl (1 at 3.19 and 5 at 3.61 to 3.77 Å). S3 has 1 As at 2.19 Å and 4 Tl at 3.12 to 3.63 Å. The shortest Tl–As distance is 3.78 Å.", "Formation energy: −0.372 eV per atom, from hcp Tl (space group P6_3/mmc), grey As (space group R-3m) and orthorhombic S₈ (space group Fddd).", "D3's coefficients for Tl aren't steady in this crystal. As its lengths go from 85% to 102%, their change moves D3's energy by 202 meV per atom, by the program s-dftd3. In our tests of HSE06+D3, crystals in which it moved by over 8 meV per atom typically came out 2% larger in volume than in r²SCAN+rVV10, and others 3% smaller. So this cell and its energy may be false.", "Magnetism: no moments survive from a start with parallel spins.", "Band gap (revPBE+D3): 1.86 eV, indirect, from the zone-boundary point k = (0.5, 0, 0.5) to a point near k = (0.19, 0, 0). The least direct gap is 2.05 eV, at a point near k = (0.14, 0, 0). Spin–orbit coupling, which is left out, may narrow this gap. In our tests on 202 insulators with thallium, pooled over methods from PBE and r²SCAN to hybrids and G₀W₀, it took 0.15 eV off the gap in the median, and up to 1.0. Here k is in the reciprocal axes of the conventional cell."], "on_the_method": {"caveats": ["D3's coefficients for Tl aren't steady in this crystal. As its lengths go from 85% to 102%, their change moves D3's energy by 202 meV per atom, by the program s-dftd3. In our tests of HSE06+D3, crystals in which it moved by over 8 meV per atom typically came out 2% larger in volume than in r²SCAN+rVV10, and others 3% smaller. So this cell and its energy may be false.", "D3's coefficients change steeply with this crystal's size, which may have given it a false cell, energy, modulus or magnetic order."]}}, "run_times": {"this_calculation": ["The learned potential PET-MAD, first guess at the structure, which DFT may not use (32 atoms): 12 s on 4 vCPUs (Intel Xeon).", "revPBE+D3 single point (32 atoms, 18 k-points, spin-polarised): 36 s on 4 vCPUs (AMD EPYC).", "revPBE+D3 relaxation, 3 runs (32 atoms): from 14 s (36 k-points, 3 steps) to 31 s (18 k-points, 9 steps) on 16 vCPUs, summing to 62 s.", "revPBE+D3 single point with band energies, 2 runs (32 atoms, 12 k-points): 10 s (bands at 12 k-points) and 25 s (bands at 49 k-points) on 16 vCPUs (AMD EPYC).", "revPBE+D3 single point with band energies (32 atoms, 12 k-points, bands at 7 k-points): 17 s on 4 vCPUs (AMD EPYC).", "s-dftd3, D3 dispersion energies at several volumes (32 atoms): 1 s on 4 vCPUs (Intel Xeon).", "Together these used 30 vCPU-minutes."]}}